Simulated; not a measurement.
{"formula": "BaMnBr6", "space_group": "C2/c", "property": "electric field gradients and quadrupole couplings", "method": {"name": "r²SCAN+U+rVV10 (U = 1.7 eV on Mn)", "program": "dft", "known_error": "In our tests on 74 crystals, none a known magnet or with a U, 83 quadrupole couplings lay typically 10% from the measured ones, but small ones can be far off, and in four salts with nearly degenerate d orbitals Fe's Mössbauer splittings were mostly 1.6 to 3 times too large."}, "notes": ["The gradients are for atoms at rest. Vzz is the tensor's principal value of largest size. A coupling is the size of eQVzz/h, for the isotope's tabulated quadrupole moment Q (Stone, IAEA, INDC(NDS)-0833, 2021). A site's number counts its element's sites in the structure's order.", "The gradients are those of the magnetic state, whose order, uneven filling of the orbitals or slight distortion can give a site a gradient or an asymmetry that the structure's symmetry forbids. Where it makes a site's atoms differ, the largest is given. An NQR line leaves out the hyperfine field of that order, which would split it.", "The remaining notes are on the crystal's structure and ground state.", "In our tests on five chlorides and bromides, the gap in r²SCAN with a U was up to 1.5 eV too narrow.", "r²SCAN+U+rVV10 can choose the wrong magnetic order, or give one to a crystal that really has none."], "caution": "The crystal's structure or ground state is in some doubt; see the notes after the results.", "structure": {"cell": {"a": 9.97, "b": 9.1, "c": 10.874, "beta": 91.75}, "sites": [["Ba", "4e", 0, 0.5294, 0.25], ["Mn", "4c", 0.25, 0.25, 0], ["Br", "8f", 0.0163, 0.1885, 0.9397], ["Br", "8f", 0.1939, 0.4835, 0.5034], ["Br", "8f", 0.1967, 0.2238, 0.2214]], "relaxed_in": "r²SCAN+U+rVV10 (U = 1.7 eV on Mn)", "starting_structure": "a guess, made by putting other elements into another crystal's structure, and relaxing or resizing it with learned potentials"}, "values": {"sites": {"Ba": {"Vzz_1e21_V_per_m2": -3.07, "asymmetry": 0.73, "isotope": "137Ba", "quadrupole_coupling_size_MHz": 17.5, "highest_NQR_line_MHz": 9.51}, "Mn": {"Vzz_1e21_V_per_m2": -1.17, "asymmetry": 0.45, "isotope": "55Mn", "quadrupole_coupling_size_MHz": 9.31, "highest_NQR_line_MHz": 2.69}, "Br1": {"Vzz_1e21_V_per_m2": 40.0, "asymmetry": 0.12, "Vzz_axis": "towards a neighbouring Mn", "isotope": "79Br", "quadrupole_coupling_size_MHz": 299, "highest_NQR_line_MHz": 150}, "Br2": {"Vzz_1e21_V_per_m2": 36.7, "asymmetry": 0.18, "Vzz_axis": "towards a neighbouring Mn", "isotope": "79Br", "quadrupole_coupling_size_MHz": 274, "highest_NQR_line_MHz": 138}, "Br3": {"Vzz_1e21_V_per_m2": 38.5, "asymmetry": 0.4, "Vzz_axis": "towards a neighbouring Mn", "isotope": "79Br", "quadrupole_coupling_size_MHz": 287, "highest_NQR_line_MHz": 147}}}, "ground_state": {"method": "r²SCAN+U+rVV10", "program": "dft", "energy_above_hull_meV_per_atom": 80, "magnetic_order": "ferromagnetic"}, "notes_on_the_results": {"notes": ["By Löwdin's projections, Br1's p orbital along the axis of Vzz holds 1.57 electrons, and the two across it 1.88 each on average; Br2's p orbital along the axis of Vzz holds 1.59 electrons, and the two across it 1.87 each on average; Br3's p orbital along the axis of Vzz holds 1.59 electrons, and the two across it 1.89 each on average. These counts move charge from anions to cations, so they compare only between sites with like neighbours, and to about 0.03 electron. In our tests such counts followed large changes of a gradient, but not always those of about 10%.", "The remaining notes are on the crystal's structure and ground state.", "The electrons with a U may settle in several states, and this is the lowest that a search found in this cell."]}, "run_times": {"this_property": ["r²SCAN+U+rVV10 single point with electric field gradients (16 atoms, 100 k-points, spin-polarised): 54 s on 16 vCPUs (Intel Xeon).", "r²SCAN+U+rVV10 single point (16 atoms, 100 k-points, spin-polarised): 50 s on 16 vCPUs (AMD EPYC).", "Together these used 28 vCPU-minutes."]}}